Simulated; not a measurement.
{"formula": "Sc4GaSnN", "space_group": "Cmcm", "property": "orbital make-up of the electronic states", "method": {"name": "r²SCAN, with Löwdin's projections of the states", "program": "our DFT code", "known_error": "In our tests on 61 crystals, our DFT code and VASP agreed within 0.05 eV on a centre and 1 point on a share nine times in ten, but another choice of orbitals often changes a share by 10 to 60% of itself, and typically moves a centre by 0.1 eV, or by 0.3 for an early metal's d and 0.7 for a metal's p."}, "notes": ["Our DFT code projects the states on free atoms' orbitals, made orthogonal by Löwdin's method, and our own script averages over energy, so counts and shares are approximate.", "A shell's centre is the mean energy of the middle 80% of its filled states, over all its element's atoms, and its marks are the means around their 10% and 90% points. Its count includes its share of the bonds, so a formally empty shell has one too.", "What a shell has below the lowest energy that is counted, as in the 2s bands of N, O and F, is left out, so its count can be short.", "Energies are from the Fermi level, and states are counted down to −12 eV, or −17 for Ga 4s and Sn 5s. A shell may have gaps between its marks, so its centre is a mean and needn't be a level. Weight in a distant band can pull a mark far out, and the centre too.", "Densities of states are of both spins, and are converged to about 5%, except beside narrow peaks and in dips. Those at the Fermi level are averaged over about 0.1 eV, so beside a steep edge they take in its tail.", "The rest of the states lies in shells that aren't named, such as most elements' outer s, or in no orbital, as between the atoms. Most metals' empty p shells aren't projected on, so their neighbours' counts and shares take in part of that weight.", "The d shell of Sc is wide enough to take in part of the neighbours' states, so its weight in the filled states and at the Fermi level can be too high.", "These states are calculated without spin–orbit coupling, which would split Sn 5p."], "caution": "The crystal's structure or ground state is in some doubt; see the notes after the results.", "values": {"filled_shells": {"Sc 3d": {"electrons_per_atom": 1.7, "centre_eV": -2.32, "lower_mark_eV": -5.6, "upper_mark_eV": -0.7}, "Ga 4s": {"electrons_per_atom": 1.3, "centre_eV": -6.29, "lower_mark_eV": -6.7, "upper_mark_eV": -4.1}, "Ga 4p": {"electrons_per_atom": 2.8, "centre_eV": -1.56, "lower_mark_eV": -3.5, "upper_mark_eV": -0.7}, "Sn 5s": {"electrons_per_atom": 1.4, "centre_eV": -7.89, "lower_mark_eV": -8.4, "upper_mark_eV": -5.4}, "Sn 5p": {"electrons_per_atom": 3.4, "centre_eV": -2.34, "lower_mark_eV": -3.9, "upper_mark_eV": -1.2}, "N 2p": {"electrons_per_atom": 4.2, "centre_eV": -4.53, "lower_mark_eV": -5.4, "upper_mark_eV": -3.2}}, "states_at_the_fermi_level_per_eV_per_atom": 0.098, "mean_states_per_eV_per_atom_in_ranges_from_the_fermi_level": {"−1.5 to 0 eV": 0.54, "−0.3 to 0 eV": 0.064, "0 to 0.3 eV": 0.58, "0 to 1.5 eV": 0.81}, "shares_at_the_fermi_level_percent": {"Sc 3d": 87, "Ga 4p": 6, "Sn 5p": 2, "N 2p": 1, "the rest": 4}, "states_at_the_fermi_level_per_eV_per_atom_of_its_element": {"Sc 3d": 0.15, "Ga 4s": 0.001, "Ga 4p": 0.041, "Sn 5s": 0.001, "Sn 5p": 0.016, "N 2p": 0.004}}, "structure": {"cell": {"a": 6.102, "b": 14.727, "c": 6.107}, "sites": [["Sc", "4c", 0, 0.0873, 0.25], ["Sc", "4c", 0, 0.405, 0.25], ["Sc", "8d", 0.25, 0.25, 0], ["Ga", "4c", 0, 0.8868, 0.25], ["Sn", "4c", 0, 0.6049, 0.25], ["N", "4c", 0, 0.2488, 0.25]], "relaxed_in": "r²SCAN", "starting_structure": "a calculated one from the Alexandria database"}, "ground_state": {"method": "r²SCAN", "program": "our DFT code", "energy_above_hull_meV_per_atom": 42, "magnetic_order": "none"}, "notes_on_the_results": {"notes": ["Within 1.5 eV of the Fermi level the density of states, per eV and atom and averaged over about 0.1 eV, is highest (1.78) at the upper end of that range. Within 1.5 eV of the Fermi level it is lowest (0.061) at −0.15 eV.", "The remaining notes are on the crystal's structure and ground state.", "The ground state's bands, in r²SCAN, touch or overlap only slightly, and that functional can close a real gap."]}, "run_times": {"this_property": ["Our DFT code, r²SCAN single point with density of states (14 atoms, 294 k-points, 1,584-point k-mesh for the density of states): 55 s on 16 vCPUs (AMD EPYC)."]}}